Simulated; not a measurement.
{"formula": "ScAl", "space_group": "Pbam", "property": "relaxed structure and formation energy", "method": {"name": "r²SCAN", "program": "dft", "known_error": "On alloys and other crystals with few anions or none in our tests, it missed measured formation enthalpies by 0.05 eV per atom and volumes by 1.5% on average. Its competing phases and elements may have used any of our builds. Put on one zero, their energies agreed within 0.13 meV per atom in nine of ten, but about one magnetic run in fifty ended in another state."}, "notes": ["A learned potential took the relaxation's first steps, and DFT finished it. No distortion of lower symmetry was looked for, except any that an order of spins or orbitals brings, so the crystal may be unstable against one.", "The hull is built from a list of measured and predicted phases of these elements, in the same method. Most of those were relaxed by a learned potential and then loosely by DFT, which in a few left the potential's cell as it was.", "In our tests the cohesive energies of 22 transition metals missed by 0.4 eV per atom on average, and a compound carries its elements' errors in proportion.", "The states at the Fermi level are averaged over about 0.1 eV.", "The formation energy is relative to hcp Sc (ferromagnetic in r²SCAN, unlike the real metal; the moments lower that metal by about 40 meV per Sc atom) and fcc Al."], "structure": {"cell": {"a": 5.035, "b": 9.896, "c": 3.116}, "sites": [["Sc", "4g", 0.1826, 0.1378, 0], ["Al", "4h", 0.1755, 0.395, 0.5]], "relaxed_in": "r²SCAN", "before_relaxation": {"source": "a calculated one from the Open Quantum Materials Database", "space_group": "Pbam", "cell": {"a": 5.028, "b": 9.885, "c": 3.132}, "sites": [["Sc", "4g", 0.1849, 0.1371, 0], ["Al", "4h", 0.178, 0.3939, 0.5]]}}, "values": {"formation_energy_eV_per_atom": -0.479, "energy_above_hull_meV_per_atom": 0, "cohesive_energy_eV_per_atom": 4.29, "band_gap_eV": 0.0, "states_at_fermi_level_per_eV_per_atom": 0.53, "unenhanced_sommerfeld_coefficient_mJ_per_K2_per_mol_of_atoms": 1.25, "density_g_per_cm3": 3.08, "volume_Å3_per_atom": 19.41, "magnetic_order": "none", "dimensions_of_bonding": 3, "is_polar": false, "nearest_neighbours_Å": {"Al–Al": 2.73, "Sc–Al": 2.95}, "neighbours": {"Sc": "8 Al (4 at 2.95, 2 at 2.98 and 2 at 3.01 Å) and 5 Sc (2 at 3.12, 1 at 3.29 and 2 at 3.36 Å)", "Al": "3 Al (1 at 2.73 and 2 at 3.12 Å) and 8 Sc (4 at 2.95, 2 at 2.98 and 2 at 3.01 Å)"}, "lowest_mixture_of_other_formulas": [{"formula": "Sc2Al", "space_group": "P6_3/mmc", "share_of_atoms": 0.5, "formation_energy_eV_per_atom": -0.376, "structure_is_from": "the Materials Project"}, {"formula": "ScAl2", "space_group": "Fd-3m", "share_of_atoms": 0.5, "formation_energy_eV_per_atom": -0.53, "structure_is_from": "the Materials Project"}], "energy_above_that_mixture_meV_per_atom": -26}, "notes_on_the_results": {"notes": ["Another structure of this formula, one from the Materials Project in space group Pm-3m, lies 7 meV per atom above the crystal.", "The relaxed crystal is itself among the listed phases, one from OQMD.", "No lower state came from starting with parallel or opposed spins."]}, "run_times": {"relaxation_and_ground_state": ["The learned potential PET-MAD, first guess at the structure, which DFT may not use (8 atoms): 13 s on 4 vCPUs (AMD EPYC).", "r²SCAN single point, 10 runs (8 atoms): from 7 s (216 k-points, light settings) to 27 s (216 k-points, spin-polarised, light settings) on 4 vCPUs (AMD EPYC), summing to 2.4 min.", "r²SCAN single point, 2 runs (16 atoms, 108 k-points, spin-polarised, light settings): 5 to 7 s each on 16 vCPUs (AMD EPYC).", "r²SCAN relaxation (8 atoms, 240 k-points, 5 steps): 8 s on 16 vCPUs (AMD EPYC).", "r²SCAN single point with band energies (8 atoms, 288 k-points, bands at 270 k-points): 8 s on 16 vCPUs (AMD EPYC).", "Together these used 18 vCPU-minutes."]}}